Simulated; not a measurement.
{"material": "amorphous Zn₅₄In₄₆ oxide", "family": "amorphous oxide semiconductors", "design": {"base": "Zn", "second": "In", "second_percent": 46, "third": null, "third_percent": 0, "fourth": null, "fourth_percent": 0}, "nominal_atomic_percent": {"In": 20.63, "O": 55.16, "Zn": 24.22}, "method": "One cell of this glass, which learned potentials quenched from the melt and DFT then relaxed. One cell's values scatter about the glass's. Springs kept the hot anions from pairing. So fast a quench leaves more disorder than a real glass has, and the composition may really crystallise or unmix. VASP then calculated the cells in r²SCAN+rVV10 at one k-point, without spin. A cell counts as relaxed if no force is over 0.15 eV/Å. A learned potential proposes how the ions follow a strain or a field, and directions in which it slides are pinned. That can leave one cell's modulus a fifth too high. The moduli are Voigt's averages, an upper bound. Neighbours are counted within 1.32 times the cation's usual distance to its three nearest anions, and their means are over the cations. The mean bond length averages each kind of bond's median. The formation energy is from the elements' crystals and molecules, whose runs had their own cutoff and k-meshes, with no correction. The electrons' responses are plain r²SCAN's. ε∞ is from our DFT code, by perturbation theory on a 3×3×3 mesh, with the cells as VASP had relaxed them. The ions' part of κ is VASP's, with Born charges from a finite field at one k-point. The spectrum is VASP's, of independent electrons on a 3×3×3 mesh, with the empty bands raised by HSE06's shift. Tauc's line is fitted where α is 30,000 to 200,000 per cm, and no gap is given where it ends well below the cells' lowest transitions. The index is at 633 nm, from our DFT code's ε∞, with that spectrum's dispersion.", "check_against_measurements": {"summary": "Against measurements on dense films and bulk glasses of oxides and oxynitrides, this method's mean error, and its root-mean-square error in a change, were: density 1% low and 5% (45 cases); Young's modulus 18% low and 21% (29 cases); index 1% high and 3% (34 cases); dielectric constant κ 3% low and 37% (76 cases); Tauc gap 13% low and 23% (31 cases, and 1 with no value). Over amorphous materials of all sorts, they were 1% high and 2% for 50 bond lengths, and 1% high and 13% for 53 coordination numbers. No formation energy or thermal conductivity was compared. Those cases had ε∞ from VASP's finite field at one k-point, so the index and κ with our DFT code's ε∞ haven't been compared with measurements.", "properties": {"density": {"bar": "met", "least_change_taken_as_resolved": "12%"}, "Young's modulus": {"bar": "missed, with an error in a change of 21% (23% among films), against a bar of 11% and 64% for predicting no change", "least_change_taken_as_resolved": "26%"}, "refractive index": {"bar": "missed, with an error in a change of 4.1% among films, against a bar of 3.5% and 19% for predicting no change", "least_change_taken_as_resolved": "7%"}, "dielectric constant κ": {"bar": "missed, with an error in a change of 37% (45% among films), against a bar of 15% and 90% for predicting no change", "least_change_taken_as_resolved": "57%"}, "mean bond length": {"bar": "missed, with an error in a change of 2.7% among films, against a bar of 2% and 22% for predicting no change", "least_change_taken_as_resolved": "4%"}, "mean coordination number": {"bar": "missed, with an error in a change of 13% (15% among films), against a bar of 10% and 69% for predicting no change", "least_change_taken_as_resolved": "17%"}}}, "atoms_in_the_cell": {"In": 20, "O": 54, "Zn": 24}, "density_g_per_cm3": 6.372, "youngs_modulus_gpa": 104.836, "mean_coordination": 4.795, "mean_bond_length_angstrom": 2.066, "formation_energy_ev_per_atom": -1.647, "static_dielectric_constant": 14.861, "refractive_index": 2.258, "bulk_modulus_gpa": 105.032, "shear_modulus_gpa": 39.304, "electronic_dielectric_constant": 4.637, "hse06_gap_between_levels_at_gamma_ev": 1.949, "failures": [], "structure_from_the_learned_potential": {"cubic_cell_side_angstrom": 10.741, "positions_angstrom": {"In": [[7.864, 5.148, 0.068], [8.42, 8.332, 6.113], [1.053, 1.022, 9.841], [1.136, 8.69, 8.163], [8.493, 2.891, 5.614], [2.25, 3.863, 10.398], [2.965, 3.259, 2.726], [9.983, 3.453, 8.319], [5.822, 0.493, 3.599], [1.17, 3.481, 5.434], [4.372, 10.574, 9.575], [6.436, 0.08, 6.706], [4.649, 8.049, 7.069], [3.64, 9.175, 1.815], [1.063, 0.723, 2.333], [10.4, 0.002, 6.314], [9.726, 8.863, 0.533], [2.91, 0.753, 5.33], [4.84, 5.732, 1.91], [8.946, 2.113, 0.905]], "O": [[5.598, 9.28, 8.471], [8.328, 2.375, 7.618], [10.43, 7.746, 6.922], [3.294, 2.752, 6.064], [1.887, 5.364, 6.046], [3.707, 7.881, 5.197], [3.129, 9.147, 10.59], [10.442, 7.131, 1.699], [2.809, 0.802, 8.729], [6.475, 4.366, 1.458], [3.271, 7.166, 2.402], [4.849, 6.629, 10.72], [8.895, 6.785, 4.754], [7.704, 7.157, 7.838], [9.587, 5.209, 9.398], [3.997, 4.839, 3.786], [7.391, 1.126, 2.26], [10.651, 7.817, 9.705], [3.648, 4.138, 8.827], [7.418, 1.054, 4.979], [3.933, 3.874, 0.991], [8.432, 3.857, 3.736], [7.747, 7.248, 0.241], [0.396, 10.426, 0.663], [6.799, 4.558, 9.052], [4.943, 6.044, 7.392], [10.501, 1.948, 5.764], [9.484, 4.149, 1.049], [1.187, 3.017, 8.807], [0.961, 7.231, 4.189], [1.692, 10.003, 6.147], [1.92, 1.932, 3.931], [5.45, 1.373, 8.104], [1.835, 5.797, 0.263], [6.662, 4.34, 5.684], [1.783, 2.19, 0.939], [4.775, 0.018, 5.353], [8.007, 9.871, 10.237], [6.325, 6.712, 3.174], [0.111, 10.473, 8.38], [9.667, 9.633, 4.721], [4.917, 0.617, 0.698], [2.444, 10.123, 3.241], [7.077, 2.116, 10.584], [8.397, 10.209, 7.214], [6.374, 8.71, 5.796], [8.644, 9.189, 2.339], [10.049, 4.44, 6.342], [1.165, 4.459, 3.285], [5.575, 9.341, 2.655], [9.975, 1.643, 2.692], [9.764, 1.751, 9.815], [5.063, 2.438, 3.415], [2.804, 7.487, 8.239]], "Zn": [[10.714, 6.228, 5.682], [1.955, 8.779, 4.654], [6.818, 0.19, 0.571], [4.888, 3.659, 5.124], [3.026, 5.501, 7.528], [1.416, 6.391, 2.342], [5.39, 8.097, 4.226], [6.78, 2.629, 8.734], [10.164, 3.845, 2.839], [3.038, 7.223, 10.267], [6.827, 5.484, 7.254], [6.888, 3.086, 2.862], [7.506, 5.558, 4.245], [8.774, 0.171, 3.494], [5.073, 5.364, 9.354], [3.643, 2.375, 7.948], [9.87, 7.942, 3.451], [8.908, 0.259, 8.901], [7.053, 8.249, 9.414], [7.155, 8.016, 1.965], [5.383, 2.632, 0.689], [10.667, 6.028, 0.081], [9.525, 6.836, 8.403], [2.87, 6.216, 4.551]]}}, "structure_relaxed_by_dft": {"cubic_cell_side_angstrom": 10.722, "positions_angstrom": {"In": [[7.855, 5.144, 0.072], [8.402, 8.309, 6.095], [1.057, 1.01, 9.826], [1.141, 8.675, 8.144], [8.473, 2.874, 5.605], [2.25, 3.854, 10.39], [2.976, 3.239, 2.738], [9.974, 3.431, 8.298], [5.792, 0.485, 3.599], [1.165, 3.473, 5.427], [4.363, 10.563, 9.536], [6.423, 0.07, 6.7], [4.642, 8.025, 7.048], [3.629, 9.178, 1.789], [1.053, 0.718, 2.35], [10.369, 10.706, 6.317], [9.697, 8.841, 0.518], [2.893, 0.76, 5.376], [4.827, 5.724, 1.899], [8.931, 2.112, 0.908]], "O": [[5.589, 9.266, 8.44], [8.312, 2.33, 7.608], [10.42, 7.737, 6.894], [3.288, 2.767, 6.063], [1.871, 5.34, 6.057], [3.698, 7.864, 5.188], [3.091, 9.159, 10.545], [10.429, 7.13, 1.689], [2.791, 0.791, 8.675], [6.467, 4.358, 1.457], [3.278, 7.172, 2.375], [4.859, 6.659, 10.703], [8.872, 6.773, 4.733], [7.693, 7.141, 7.81], [9.569, 5.18, 9.369], [3.994, 4.837, 3.781], [7.363, 1.136, 2.259], [10.641, 7.8, 9.679], [3.663, 4.142, 8.842], [7.402, 1.042, 4.973], [3.924, 3.876, 0.997], [8.421, 3.841, 3.733], [7.751, 7.244, 0.23], [0.361, 10.423, 0.677], [6.799, 4.552, 9.038], [4.947, 6.02, 7.363], [10.492, 1.942, 5.804], [9.474, 4.152, 1.05], [1.206, 3.02, 8.786], [0.968, 7.205, 4.175], [1.686, 9.97, 6.154], [1.914, 1.92, 3.946], [5.431, 1.368, 8.092], [1.834, 5.785, 0.27], [6.659, 4.299, 5.679], [1.806, 2.162, 0.94], [4.757, 0.023, 5.361], [7.987, 9.865, 10.216], [6.31, 6.69, 3.157], [0.099, 10.452, 8.382], [9.66, 9.614, 4.703], [4.888, 0.61, 0.69], [2.44, 10.102, 3.234], [7.069, 2.106, 10.561], [8.374, 10.17, 7.206], [6.364, 8.695, 5.765], [8.616, 9.193, 2.324], [10.001, 4.428, 6.333], [1.182, 4.45, 3.285], [5.565, 9.328, 2.631], [9.954, 1.658, 2.702], [9.765, 1.77, 9.807], [5.035, 2.425, 3.411], [2.808, 7.464, 8.218]], "Zn": [[10.693, 6.208, 5.657], [1.954, 8.761, 4.642], [6.8, 0.183, 0.582], [4.878, 3.661, 5.128], [3.026, 5.48, 7.524], [1.426, 6.396, 2.328], [5.376, 8.072, 4.203], [6.764, 2.628, 8.716], [10.157, 3.847, 2.837], [3.025, 7.218, 10.25], [6.839, 5.462, 7.233], [6.872, 3.077, 2.862], [7.491, 5.539, 4.225], [8.749, 0.176, 3.489], [5.083, 5.392, 9.334], [3.638, 2.398, 7.953], [9.848, 7.938, 3.434], [8.878, 0.289, 8.884], [7.046, 8.242, 9.377], [7.132, 8.009, 1.953], [5.376, 2.633, 0.679], [10.642, 6.005, 0.077], [9.522, 6.807, 8.374], [2.859, 6.196, 4.561]]}}, "run_times": ["r²SCAN response to a field in our DFT code, 4 runs (96 to 98 atoms): 30 to 36 s each on one H100."]}